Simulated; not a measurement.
{"formula": "CaTl3", "space_group": "Pm-3m", "property": "relaxed structure and formation energy", "method": {"name": "r²SCAN", "program": "our DFT code", "known_error": "On alloys and other crystals with few anions or none in our tests, it missed measured formation enthalpies by 0.05 eV per atom and volumes by 1.5% on average. Its competing phases and elements may have used one too. Put on one zero, their energies agreed within 0.13 meV per atom in nine of ten, but about one magnetic run in fifty ended in another state."}, "notes": ["A learned potential took the relaxation's first steps, and DFT finished it. No distortion of lower symmetry was looked for, except any that an order of spins or orbitals brings, so the crystal may be unstable against one.", "The values with spin–orbit coupling rest on a further run, with no atom moved. All the others leave it out. In our tests on six compounds, our DFT code and VASP differed by 0.01 eV per atom on average in the coupling's effect on the formation energy.", "The hull is built from a list of measured and predicted phases of these elements, in the same method. Most of those were relaxed by a learned potential and then loosely by DFT, which in a few left the potential's cell as it was.", "Without spin–orbit coupling, which lowers free atoms of Tl, Pb, Bi and Po, the cohesive energy is too high.", "The states at the Fermi level are averaged over about 0.1 eV.", "The formation energy is relative to fcc Ca and hcp Tl."], "caution": "Some of these results are doubtful; see the notes after them.", "structure": {"cell": {"a": 4.825}, "sites": [["Ca", "1a", 0, 0, 0], ["Tl", "3c", 0, 0.5, 0.5]], "relaxed_in": "r²SCAN", "before_relaxation": {"source": "a measured one from the Crystallography Open Database", "space_group": "Pm-3m", "cell": {"a": 4.794}, "sites": [["Ca", "1a", 0, 0, 0], ["Tl", "3c", 0, 0.5, 0.5]]}}, "values": {"formation_energy_eV_per_atom": -0.285, "energy_above_hull_meV_per_atom": 0, "cohesive_energy_eV_per_atom": 2.37, "band_gap_eV": 0.0, "states_at_fermi_level_per_eV_per_atom": 0.48, "unenhanced_sommerfeld_coefficient_mJ_per_K2_per_mol_of_atoms": 1.13, "density_g_per_cm3": 9.66, "volume_Å3_per_atom": 28.08, "magnetic_order": "none", "formation_energy_with_spin_orbit_eV_per_atom": -0.332, "band_gap_with_spin_orbit_eV": 0.0, "states_at_fermi_level_with_spin_orbit_per_eV_per_atom": 0.31, "dimensions_of_bonding": 3, "is_polar": false, "nearest_neighbours_Å": {"Ca–Tl": 3.41}, "neighbours": {"Ca": "12 Tl at 3.41 Å [cuboctahedron]", "Tl": "4 Ca at 3.41 Å and 8 Tl at 3.41 Å [cuboctahedron]"}, "lowest_mixture_of_other_formulas": [{"formula": "CaTl2", "space_group": "P6_3/mmc", "share_of_atoms": 0.75, "formation_energy_eV_per_atom": -0.371, "structure_is_by_analogy": true}, {"formula": "Tl", "share_of_atoms": 0.25}], "energy_above_that_mixture_meV_per_atom": -7}, "measured": ["Measured at an unlisted temperature: a = 4.794 Å (Wyckoff, The Structure of Crystals, supplement to the second edition, 1935; COD 5910146). Cells that old were often given in kX units, and so may be 0.2% too short. The relaxed volume is 1.9% larger.", "Measured: band gap 0 eV (a metal, no gap).", "Measured: volume 27.54 Å³/atom (diffraction)."], "notes_on_the_results": {"notes": ["Learned potentials relaxed some other structures of this formula and put them higher, and DFT didn't calculate them, so one may still be lower. The nearest is in space group P6_3/mmc, and is estimated to lie about 15 meV per atom higher.", "The relaxed crystal is itself among the listed phases, one from the Materials Project, and the Materials Project or the COD lists a sample in its space group.", "No moments survive from a start with parallel spins."]}, "run_times": {"relaxation_and_ground_state": ["Our DFT code, r²SCAN single point, 3 runs (4 atoms): from 3 s (250 k-points, light settings) to 6 s (5×5×5 k-mesh, spin-polarised) on 4 vCPUs (AMD EPYC), summing to 14 s.", "Our DFT code, r²SCAN relaxation, 2 runs (4 atoms): 6 s (500 k-points, 2 steps) and 10 s (2,048 k-points, 4 steps) on 4 vCPUs (AMD EPYC).", "Our DFT code, r²SCAN single point with band energies (4 atoms, 500 k-points, bands at 85 k-points): 9 s on 4 vCPUs (AMD EPYC).", "Our DFT code, r²SCAN single point with density of states (4 atoms, 1,372 k-points): 9 s on 4 vCPUs (AMD EPYC).", "Our DFT code, r²SCAN+SOC single point with density of states (4 atoms, 1,372 k-points): 7 s on 16 vCPUs (AMD EPYC).", "Together these used 5.1 vCPU-minutes."]}}